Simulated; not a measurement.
{"formula": "IrAlSi", "space_group": "Pmn2_1", "property": "relaxed structure and formation energy", "method": {"name": "r²SCAN", "program": "our DFT code", "known_error": "On alloys and other crystals with few anions or none in our tests, it missed measured formation enthalpies by 0.05 eV per atom and volumes by 1.5% on average. Its competing phases and elements may have used any of our builds. Put on one zero, their energies agreed within 0.13 meV per atom in nine of ten, but about one magnetic run in fifty ended in another state."}, "notes": ["A learned potential took the relaxation's first steps, and DFT finished it. No distortion of lower symmetry was looked for, except any that an order of spins or orbitals brings, so the crystal may be unstable against one.", "The values with spin–orbit coupling rest on a further run, with no atom moved. All the others leave it out. In our tests on six compounds, our DFT code and VASP differed by 0.01 eV per atom on average in the coupling's effect on the formation energy.", "The hull is built from a list of measured and predicted phases of these elements, in the same method. Most of those were relaxed by a learned potential and then loosely by DFT, which in a few left the potential's cell as it was.", "In our tests the cohesive energies of 22 transition metals missed by 0.4 eV per atom on average, and a compound carries its elements' errors in proportion.", "The states at the Fermi level are averaged over about 0.1 eV.", "A label such as Ir1 counts that element's sites, in the structure's order.", "The formation energy is relative to fcc Ir, fcc Al and diamond Si."], "structure": {"cell": {"a": 3.583, "b": 6.232, "c": 7.705}, "sites": [["Ir", "2a", 0, 0.026, 0], ["Ir", "2a", 0, 0.4434, 0.2013], ["Al", "2a", 0, 0.2272, 0.6962], ["Al", "2a", 0, 0.6723, 0.4786], ["Si", "2a", 0, 0.0755, 0.3114], ["Si", "2a", 0, 0.6445, 0.9187]], "relaxed_in": "r²SCAN", "before_relaxation": {"source": "a guess, made by putting other elements into another crystal's structure, and relaxing or resizing it with learned potentials", "space_group": "Pmn2_1", "cell": {"a": 3.632, "b": 6.162, "c": 7.668}, "sites": [["Ir", "2a", 0, 0.0269, 0], ["Ir", "2a", 0, 0.4446, 0.1974], ["Al", "2a", 0, 0.2291, 0.6955], ["Al", "2a", 0, 0.6761, 0.4813], ["Si", "2a", 0, 0.076, 0.3114], ["Si", "2a", 0, 0.6424, 0.9141]]}}, "values": {"formation_energy_eV_per_atom": -0.728, "energy_above_hull_meV_per_atom": 9, "cohesive_energy_eV_per_atom": 5.86, "band_gap_eV": 0.0, "states_at_fermi_level_per_eV_per_atom": 0.29, "unenhanced_sommerfeld_coefficient_mJ_per_K2_per_mol_of_atoms": 0.68, "density_g_per_cm3": 9.55, "volume_Å3_per_atom": 14.34, "magnetic_order": "none", "formation_energy_with_spin_orbit_eV_per_atom": -0.716, "band_gap_with_spin_orbit_eV": 0.0, "states_at_fermi_level_with_spin_orbit_per_eV_per_atom": 0.29, "dimensions_of_bonding": 3, "is_polar": true, "nearest_neighbours_Å": {"Ir–Si": 2.39, "Ir–Al": 2.57}, "neighbours": {"Ir1": "4 Si (2 at 2.39, 1 at 2.42 and 1 at 2.46 Å), 5 Al (2 at 2.60, 1 at 2.66 and 2 at 2.83 Å) and 1 Ir at 3.03 Å", "Ir2": "4 Si (1 at 2.44 and 3 at 2.51 Å), 5 Al (1 at 2.57, 2 at 2.58 and 2 at 2.72 Å) and 1 Ir at 3.03 Å", "Al1": "5 Ir (1 at 2.66, 2 at 2.72 and 2 at 2.83 Å), 6 Si (2 at 2.75, 2 at 2.90 and 2 at 3.11 Å) and 3 Al (2 at 2.89 and 1 at 3.24 Å)", "Al2": "5 Ir (1 at 2.57, 2 at 2.58 and 2 at 2.60 Å), 3 Si (2 at 2.71 and 1 at 2.82 Å) and 3 Al (2 at 2.89 and 1 at 3.24 Å)", "Si1": "4 Ir (2 at 2.39, 1 at 2.42 and 1 at 2.44 Å), 2 Si at 2.63 Å and 4 Al (2 at 2.75, 1 at 2.82 and 1 at 3.11 Å)", "Si2": "4 Ir (1 at 2.46 and 3 at 2.51 Å), 2 Si at 2.63 Å and 5 Al (2 at 2.71, 2 at 2.90 and 1 at 3.11 Å)"}, "lowest_mixture_of_other_formulas": [{"formula": "IrAl2", "space_group": "Cmcm", "share_of_atoms": 0.5, "formation_energy_eV_per_atom": -0.881, "structure_is_by_analogy": true}, {"formula": "Ir3Si5", "space_group": "P2_1/c", "share_of_atoms": 0.444, "formation_energy_eV_per_atom": -0.666, "structure_is_from": "the Materials Project"}, {"formula": "Si", "share_of_atoms": 0.056}], "energy_above_that_mixture_meV_per_atom": 9}, "notes_on_the_results": {"notes": ["Learned potentials relaxed some other structures of this formula and put them higher, and DFT didn't calculate them. The nearest is in space group Amm2, and is estimated to lie about 60 meV per atom higher.", "The relaxed crystal is itself among the listed phases, one built by analogy with a form of UIrSi.", "No lower state came from starting with parallel spins."]}, "run_times": {"relaxation_and_ground_state": ["The learned potential PET-MAD, first guess at the structure, which DFT may not use (12 atoms): 11 s on 4 vCPUs (Intel Xeon).", "Our DFT code, r²SCAN single point, 4 runs (12 atoms): from 13 s (200 k-points, light settings) to 23 s (200 k-points, spin-polarised, light settings) on 4 vCPUs (AMD EPYC), summing to 70 s.", "Our DFT code, r²SCAN single point (12 atoms, 540 k-points): 11 s on 16 vCPUs (AMD EPYC).", "Our DFT code, r²SCAN relaxation (12 atoms, 240 k-points, 9 steps): 15 s on 16 vCPUs (AMD EPYC).", "Our DFT code, r²SCAN single point with band energies (12 atoms, 270 k-points, bands at 250 k-points): 12 s on 16 vCPUs (AMD EPYC).", "Our DFT code, r²SCAN single point with density of states (12 atoms, 108 k-points, 864-point k-mesh for the density of states): 8 s on 16 vCPUs (AMD EPYC).", "Our DFT code, r²SCAN+SOC single point with density of states (12 atoms, 108 k-points, 864-point k-mesh for the density of states): 36 s on 16 vCPUs (AMD EPYC).", "Together these used 27 vCPU-minutes."]}}